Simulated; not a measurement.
{"formula": "C6H9N15O4", "space_group": "P-1", "property": "relaxed structure and formation energy", "method": {"name": "r²SCAN+rVV10", "program": "dft", "known_error": "On molecular and organic crystals with hydrogen in our tests, none with a Hubbard U, it put 14 formation energies 0.1 eV per atom below their measured enthalpies, and made volumes 5% too small, on average. Its competing phases and elements may have used any of our builds. Put on one zero, their energies agreed within 0.13 meV per atom in nine of ten, but about one magnetic run in fifty ended in another state."}, "notes": ["The hull is built from a list of measured and predicted phases of these elements, in the same method. Most of those were relaxed by a learned potential and then loosely by DFT, which in a few left the potential's cell as it was.", "The formation energy leaves out zero-point energy, which matters with so much hydrogen, and in our tests those of compounds rich in N–H bonds lay 0.06 to 0.19 eV per atom below their measured enthalpies.", "The cohesive energy is relative to free atoms, and not to free molecules.", "An organic compound can lie far above the hull and still keep, since its bonds change only over high barriers.", "The groups are judged by their atoms' distances, and leave out bonds to metals.", "A label such as C1 counts that element's sites, in the structure's order.", "The formation energy is relative to graphite, H₂ molecules, O₂ molecules and N₂ molecules.", "Our list of phases has no other structure of this formula, so none was compared."], "caution": "Some of these results are doubtful; see the notes after them.", "structure": {"cell": {"a": 6.176, "b": 9.284, "c": 11.095, "alpha": 87.82, "beta": 81.42, "gamma": 82.85}, "sites": [["C", "2i", 0.0095, 0.2165, 0.0448], ["C", "2i", 0.1481, 0.262, 0.5931], ["C", "2i", 0.1718, 0.7716, 0.2589], ["C", "2i", 0.1764, 0.4089, 0.5711], ["C", "2i", 0.2595, 0.2008, 0.4839], ["C", "2i", 0.3262, 0.6653, 0.9096], ["H", "2i", 0.0923, 0.3722, 0.9081], ["H", "2i", 0.0987, 0.086, 0.707], ["H", "2i", 0.1864, 0.0281, 0.0965], ["H", "2i", 0.2242, 0.8279, 0.704], ["H", "2i", 0.3081, 0.5884, 0.3655], ["H", "2i", 0.3193, 0.14, 0.9813], ["H", "2i", 0.3714, 0.916, 0.7815], ["H", "2i", 0.3684, 0.4419, 0.1092], ["H", "2i", 0.4224, 0.3234, 0.2311], ["O", "2i", 0.0163, 0.505, 0.7528], ["O", "2i", 0.169, 0.6467, 0.6127], ["O", "2i", 0.2286, 0.9643, 0.5312], ["O", "2i", 0.3595, 0.0211, 0.3451], ["N", "2i", 0.0185, 0.6664, 0.0261], ["N", "2i", 0.0423, 0.1923, 0.6919], ["N", "2i", 0.1168, 0.5271, 0.65], ["N", "2i", 0.1842, 0.1191, 0.0413], ["N", "2i", 0.1844, 0.7848, 0.8791], ["N", "2i", 0.2197, 0.8831, 0.7824], ["N", "2i", 0.2277, 0.5902, -0.0006], ["N", "2i", 0.2697, 0.8437, 0.165], ["N", "2i", 0.2846, 0.0544, 0.451], ["N", "2i", 0.2886, 0.4292, 0.458], ["N", "2i", 0.3213, 0.6699, 0.2973], ["N", "2i", 0.3382, 0.3028, 0.405], ["N", "2i", 0.4636, 0.3562, 0.1424], ["N", "2i", 0.481, 0.7844, 0.1489], ["N", "2i", 0.4842, 0.3204, 0.7742]], "relaxed_in": "r²SCAN+rVV10", "before_relaxation": {"source": "a measured one from the Crystallography Open Database", "space_group": "P-1", "cell": {"a": 6.288, "b": 9.342, "c": 11.293, "alpha": 87.45, "beta": 79.86, "gamma": 82.93}, "sites": [["C", "2i", 0.0022, 0.2177, 0.0431], ["C", "2i", 0.1501, 0.2672, 0.5945], ["C", "2i", 0.1692, 0.7737, 0.2576], ["C", "2i", 0.1805, 0.4124, 0.571], ["C", "2i", 0.2521, 0.2078, 0.4857], ["C", "2i", 0.3292, 0.6651, 0.9116], ["H", "2i", 0.0794, 0.3591, 0.9172], ["H", "2i", 0.1031, 0.1111, 0.7065], ["H", "2i", 0.1706, 0.0491, 0.09], ["H", "2i", 0.2304, 0.8406, 0.7209], ["H", "2i", 0.2894, 0.6146, 0.3558], ["H", "2i", 0.2931, 0.1364, 0.9927], ["H", "2i", 0.3528, 0.9132, 0.7899], ["H", "2i", 0.3769, 0.4254, 0.118], ["H", "2i", 0.4262, 0.3313, 0.2162], ["O", "2i", 0.0239, 0.5087, 0.753], ["O", "2i", 0.1765, 0.6499, 0.612], ["O", "2i", 0.2259, 0.9704, 0.5347], ["O", "2i", 0.3492, 0.0263, 0.3491], ["N", "2i", 0.0216, 0.6666, 0.0272], ["N", "2i", 0.0482, 0.1992, 0.6979], ["N", "2i", 0.1234, 0.531, 0.65], ["N", "2i", 0.1748, 0.1216, 0.0403], ["N", "2i", 0.1899, 0.7836, 0.8812], ["N", "2i", 0.2294, 0.8844, 0.7864], ["N", "2i", 0.2306, 0.5904, 0.0008], ["N", "2i", 0.268, 0.8474, 0.166], ["N", "2i", 0.2775, 0.0594, 0.4536], ["N", "2i", 0.2848, 0.4345, 0.4573], ["N", "2i", 0.3155, 0.675, 0.2969], ["N", "2i", 0.3294, 0.3067, 0.4043], ["N", "2i", 0.4625, 0.3553, 0.1417], ["N", "2i", 0.4812, 0.7916, 0.1514], ["N", "2i", 0.4886, 0.3132, 0.7722]]}}, "values": {"formation_energy_eV_per_atom": -0.028, "energy_above_hull_meV_per_atom": 409, "cohesive_energy_eV_per_atom": 4.46, "band_gap_eV": 1.34, "gap_is_direct": false, "least_direct_gap_eV": 1.37, "density_g_per_cm3": 1.89, "volume_Å3_per_atom": 9.18, "magnetic_order": "none", "covalent_groups_of_non_metals_per_formula_unit": {"C2H7N6": 1, "C4H2N9O4": 1}, "dimensions_of_bonding": 0, "is_polar": false, "nearest_neighbours_Å": {"H–N": 1.01, "O–N": 1.23, "N–N": 1.29, "C–N": 1.31}, "neighbours": {"C1, C3 and C6": "3 N at 1.31 to 1.39 Å", "C2": "1 N at 1.37 Å and 2 C at 1.40 Å", "C4 and C5": "2 N at 1.35 to 1.41 Å and 1 C at 1.40 Å", "H1, H4 and H7": "1 N at 1.01 to 1.02 Å, facing 1 O at 2.09 to 2.15 Å (N–H···O 126 to 151°)", "H2 and H8": "1 N at 1.02 Å, facing 1 N at 2.01 to 2.13 Å (N–H···N 164 to 166°)", "H3, H5, H6 and H9": "1 N at 1.02 to 1.05 Å, facing 1 N at 1.77 to 1.93 Å (N–H···N 163 to 169°)", "O1, O2, O3 and O4": "1 N at 1.23 to 1.24 Å", "N1 and N11": "1 H at 1.01 to 1.05 Å, 1 C at 1.33 to 1.34 Å and 1 N at 1.35 to 1.39 Å (C–N–N 108 to 112°)", "N2": "1 H at 1.02 Å and 2 C at 1.36 and 1.37 Å (C–N–C 124°)", "N3 and N9": "2 O at 1.23 to 1.24 Å (123 to 124° apart) and 1 C at 1.40 to 1.41 Å", "N4 and N13": "2 H at 1.02 Å (118 to 122° apart) and 1 C at 1.32 to 1.33 Å", "N5": "2 C at 1.36 and 1.39 Å and 1 N at 1.39 Å", "N6": "2 H at 1.02 Å (107° apart) and 1 N at 1.39 Å", "N7, N8, N10 and N12": "1 C at 1.31 to 1.36 Å and 1 N at 1.31 to 1.39 Å (C–N–N 104 to 109°)", "N14 and N15": "2 N at 1.29 to 1.35 Å (106 to 112° apart)"}, "lowest_mixture_of_other_formulas": [{"formula": "N2", "space_group": "P4_2/mnm", "share_of_atoms": 0.368, "formation_energy_eV_per_atom": -0.047, "structure_is_from": "the Materials Project"}, {"formula": "NH4CH2O2N", "space_group": "Ibam", "share_of_atoms": 0.283, "formation_energy_eV_per_atom": -0.731, "structure_is_from": "the Materials Project"}, {"formula": "NH4HCO3", "space_group": "Pccn", "share_of_atoms": 0.221, "formation_energy_eV_per_atom": -0.965, "structure_is_from": "the Materials Project"}, {"formula": "C", "share_of_atoms": 0.129}], "energy_above_that_mixture_meV_per_atom": 409}, "measured": ["The calculation began from the structure of COD 7236363 (doi:10.1039/C6TA07740D).", "Measured: volume 9.53 Å³/atom (102 K, diffraction)."], "notes_on_the_results": {"notes": ["DFT reaches this structure both by itself and after a learned potential has taken the relaxation's first steps. No distortion of lower symmetry was looked for, except any that an order of spins or orbitals brings, so the crystal may be unstable against one.", "The strongest bonds, judged by their lengths, form separate C₄H₂O₄N₉ and C₂H₇N₆ groups, and the shortest contact between those is H–N at 1.77 Å. That joins two of one kind of part, and not parts of different kinds. Between atoms other than H it is O–N at 2.80 Å.", "No moments survive from a start with parallel spins.", "The band gap is indirect, from the zone-boundary point k = (0.5, 0.5, 0) to a point near k = (0.26, −0.13, 0.41). The least direct gap lies at the zone-boundary point k = (0.5, 0, 0.5). Here k is in the reciprocal axes of the conventional cell.", "In our tests on crystals of molecules, so narrow a gap in r²SCAN+rVV10 was typically 25 to 40% narrower than HSE06's, which may itself be too narrow."]}, "run_times": {"relaxation_and_ground_state": ["The learned potential PET-MAD, first guess at the structure, which DFT may not use (68 atoms): 64 s on 4 vCPUs (AMD EPYC).", "r²SCAN+rVV10 single point, 2 runs (68 atoms, spin-polarised): 12 s (18 k-points) and 20 s (16 k-points) on 16 vCPUs.", "r²SCAN+rVV10 relaxation, 4 runs (68 atoms): from 18 s (16 k-points, 2 steps) to 61 s (18 k-points, 14 steps) on 16 vCPUs, summing to 3.0 min.", "r²SCAN+rVV10 single point with band energies, 2 runs (68 atoms, 16 k-points): 24 s (bands at 30 k-points) and 57 s (bands at 82 k-points) on 16 vCPUs (Intel Xeon).", "Together these used 82 vCPU-minutes."]}}